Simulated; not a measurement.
{"formula": "SrGeO3", "space_group": "C2/c", "property": "quasiparticle band gap", "method": {"name": "G₀W₀ from r²SCAN, without phonons or spin–orbit coupling, but for the values that name the coupling", "program": "dft", "known_error": "In our tests on 25 oxides such as SnO₂, CaO and LaAlO₃, G₀W₀ from r²SCAN missed 12 measured band gaps by 0.4 eV on average, either way, and lay 0.3 above 13 edges of absorption."}, "notes": ["For the gap with spin–orbit coupling, each band edge is moved as the coupling moves it in r²SCAN.", "Excitons absorb light below this gap: by some tens of meV in a covalent semiconductor, by up to several tenths of an eV in an oxide, and by 1 to 4 eV where molecular ions or separate groups, such as NO₂⁻ or VO₄³⁻, hold them.", "The DFT code gives the quasiparticle levels, and our own scripts extrapolate them in plane waves and k-points and interpolate them onto a denser mesh of k-points.", "Coordinates of k are in the reciprocal axes of the conventional cell."], "structure": {"cell": {"a": 12.563, "b": 7.273, "c": 11.265, "beta": 111.34}, "sites": [["Sr", "4c", 0.25, 0.25, 0], ["Sr", "8f", 0.0858, 0.2437, 0.4993], ["Ge", "4e", 0, 0.8433, 0.25], ["Ge", "8f", 0.1295, 0.4525, 0.2464], ["O", "4e", 0, 0.3505, 0.25], ["O", "8f", 0.0506, 0.0612, 0.899], ["O", "8f", 0.1161, 0.3011, 0.7486], ["O", "8f", 0.1252, 0.4067, 0.0951], ["O", "8f", 0.2277, 0.4038, 0.3944]], "relaxed_in": "r²SCAN", "starting_structure": "a measured one from the Crystallography Open Database"}, "values": {"band_gap_eV": 6.43, "gap_type": "indirect, but nearly direct", "valence_top_at": "near k = (0.14, 0, 0.26)", "conduction_bottom_at": "Γ", "least_direct_gap_eV": 6.49, "least_direct_gap_at": "Γ", "numerical_error_eV": 0.08, "quasiparticle_weight_at_valence_top": 0.78, "quasiparticle_weight_at_conduction_bottom": 0.85, "gap_between_the_same_states_in_r²SCAN_eV": 4.13, "gap_between_the_same_states_with_bare_exchange_eV": 13.6, "band_gap_with_spin_orbit_eV": 6.43, "least_direct_gap_with_spin_orbit_eV": 6.49}, "measured": ["Measured: band gap 5.2 eV (optical transmission).", "Measured on SrGeO3 (cubic perovskite, Pm-3m): smallest direct gap 3.5 eV."], "ground_state": {"method": "r²SCAN", "program": "dft", "energy_above_hull_meV_per_atom": 0, "band_gap_eV": 4.13, "magnetic_order": "none"}, "notes_on_the_results": {"notes": ["At their nearest, the two edges' k-points lie 0.19 Å⁻¹ apart.", "On 15 k-points, with the screening and the empty bands cut off at 100 eV, G₀W₀'s gap is an unconverged 5.98 eV. Extrapolating the mesh, from 8 and 15 points, changes that by −0.01 eV. Extrapolating the basis, by runs with harder PAW files and cutoffs of up to 260 eV on a coarser mesh, and by a remainder that is fitted to higher cutoffs in small cells, changes it by +0.46 eV. An edge lies between the mesh's points, where the correction is interpolated. The numerical error is about ±0.08 eV, mostly from the basis.", "Spin–orbit coupling changes r²SCAN's gap by under 0.02 eV."]}, "run_times": {"this_property": ["G₀W₀@r²SCAN quasiparticle energies with their ground state, 3 runs (30 atoms): from 37 s (3 k-points, 1,297 bands, 105 eV screening cutoff) to 71 s (3 k-points, 2,433 bands, 165 eV screening cutoff) on 16 vCPUs (AMD EPYC), summing to 2.5 min.", "G₀W₀@r²SCAN quasiparticle energies with their ground state, 2 runs (30 atoms): 27 s (15 k-points, 1,214 bands, 100 eV screening cutoff) and 2.9 min (3 k-points, 4,689 bands, 260 eV screening cutoff) on 60 vCPUs.", "G₀W₀@r²SCAN quasiparticle energies with their ground state (30 atoms, 3 k-points, 1,214 bands, 100 eV screening cutoff): 31 s on 4 vCPUs (AMD EPYC).", "r²SCAN single point with band energies (30 atoms, 24 k-points, bands at 6 k-points): 8 s on 16 vCPUs (AMD EPYC).", "r²SCAN single point with band energies (30 atoms, 24 k-points, bands at 2 k-points): 16 s on 4 vCPUs (AMD EPYC).", "r²SCAN+SOC single point with band energies (30 atoms, 24 k-points, with a search for the band edges over many further k-points): 41 s on 16 vCPUs (AMD EPYC).", "Together these used 4.3 vCPU-hours."]}}